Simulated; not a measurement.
{"material": "amorphous Hf₀.₇B₀.₃O₁.₈₅ on monolayer WSe₂", "family": "amorphous insulators on monolayer channels", "design": {"channel": "WSe2", "host": "Hf", "guest": "B", "share": 0.3, "nitrogen": 0}, "what": "one cell of amorphous Hf₀.₇B₀.₃O₁.₈₅", "formula": "Hf28B12O74", "method": "Quenched from the melt with the learned potential PET-MAD, which also gave the vibrations, and relaxed with its cell in r²SCAN (our DFT code). The gap with vibrations is from one snapshot, so its difference from the gap at rest is noisy. A gap is at Γ. It passes over one filled level for every 20 anions, and up to as many empty ones that are spread over fewer than ten atoms. The optical permittivity is from r²SCAN in VASP.", "check_against_measurements": {"summary": "This method failed its check, against 20 barriers for holes by photoemission on MoS₂ and WS₂ of one or more layers. A change of insulator was 1.31 eV off (root mean square), where 0.5 was allowed and predicting no change gives 1.28. The values were 1.0 eV off, and the worst, one each of TiO₂ and ZnO, 2.5 eV. Three changes of channel on silica were 0.95 eV off, against 0.57. Six conduction edges by internal photoemission were from 0.4 eV too low to 1.4 eV too high. These figures are from before hydrogen was tethered to the anions in the melt. The channel's gap, which the barrier for electrons subtracts, is unchecked, as are the density, the permittivity and the bonds.", "properties": {}}, "caveats": ["By our own rule, a cell is partly crystallised if its cations' strongest Bragg peak is over half a perfect crystal's. Glassy ones have 0.15 to 0.4 of it, and some lie between.", "The hybrid's gaps of these glasses can miss those of real films by about 2 eV either way. Silica's is 9.9 eV against a measured 8.9 (Afanas'ev and Stesmans, 2000)."], "quench_ps": 13.8, "partly_crystallised": false, "density_g_cm3": 7.009, "optical_permittivity_zz": 3.491, "gap_ev": {"r2scan": 4.883, "hse06": 6.037, "dielectric_dependent_pbe0": 7.171, "dielectric_dependent_pbe0_with_vibrations": 6.9}, "cations": {"B": {"anions_around": 3.083, "median_bond_angstrom": 1.375}, "Hf": {"anions_around": 6.25, "median_bond_angstrom": 2.11}}, "largest_force_left_ev_angstrom": 0.027, "structure_from_learned_potential": {"lattice_angstrom": [[11.435, 0.0, 0.0], [0.0, 11.435, 0.0], [0.0, 0.0, 11.435]], "sites_fractional": [["O", 0.7929, 0.661, 0.6426], ["O", 0.9791, 0.9108, 0.2167], ["O", 0.8491, 0.5322, 0.3813], ["Hf", 0.6445, 0.8542, 0.3063], ["B", 0.4782, 0.0511, 0.4608], ["O", 0.1402, 0.4379, 0.6006], ["O", 0.7087, 0.6109, 0.86], ["Hf", 0.754, 0.6652, 0.4652], ["Hf", 0.1705, 0.8678, 0.1184], ["O", 0.2999, 0.1655, 0.1226], ["B", 0.9387, 0.5106, 0.2955], ["O", 0.2696, 0.7075, 0.105], ["O", 0.8594, 0.7204, 0.9726], ["B", 0.5812, 0.2126, 0.5607], ["Hf", 0.2243, 0.9568, 0.4239], ["B", 0.2281, 0.1699, 0.2351], ["Hf", 0.5738, 0.1535, 0.8229], ["O", 0.6711, 0.863, 0.8896], ["Hf", 0.2509, 0.8735, 0.7364], ["O", 0.6287, 0.7937, 0.4898], ["O", 0.336, 0.4511, 0.54], ["O", 0.1887, 0.9831, 0.618], ["Hf", 0.2599, 0.1095, 0.9545], ["Hf", 0.9063, 0.117, 0.8716], ["O", 0.1431, 0.1981, 0.8603], ["O", 0.3429, 0.9294, 0.0966], ["O", 0.67, 0.5098, 0.531], ["B", 0.5883, 0.5868, 0.2572], ["O", 0.5491, 0.016, 0.7356], ["Hf", 0.9695, 0.3536, 0.6415], ["O", 0.7549, 0.9796, 0.366], ["O", 0.7127, 0.6128, 0.0608], ["O", 0.4864, 0.7444, 0.9755], ["O", 0.7471, 0.8405, 0.1546], ["O", 0.8897, 0.9656, 0.9863], ["Hf", 0.032, 0.25, 0.3695], ["Hf", 0.929, 0.9344, 0.4003], ["O", 0.9672, 0.5498, 0.6449], ["O", 0.5393, 0.4723, 0.8003], ["O", 0.6548, 0.2368, 0.4669], ["O", 0.2227, 0.2852, 0.2964], ["O", 0.0405, 0.7721, 0.0551], ["O", 0.1265, 0.018, 0.0323], ["Hf", 0.8981, 0.7505, 0.1579], ["O", 0.4175, 0.2272, 0.883], ["O", 0.5996, 0.4783, 0.3042], ["O", 0.556, 0.9207, 0.1608], ["O", 0.9977, 0.9837, 0.7855], ["O", 0.9536, 0.1976, 0.0119], ["O", 0.5593, 0.1765, 0.1864], ["Hf", 0.3797, 0.3902, 0.8292], ["Hf", 0.1248, 0.5721, 0.7364], ["O", 0.4441, 0.6235, 0.5667], ["O", 0.3839, 0.5208, 0.9614], ["Hf", 0.7104, 0.1368, 0.2948], ["O", 0.4648, 0.7954, 0.3244], ["O", 0.9358, 0.1947, 0.7158], ["O", 0.0626, 0.3856, 0.7998], ["O", 0.1054, 0.1462, 0.2239], ["B", 0.1392, 0.3193, 0.8617], ["Hf", 0.7403, 0.3892, 0.4185], ["O", 0.727, 0.3109, 0.2609], ["B", 0.7656, 0.6501, 0.962], ["O", 0.2048, 0.8675, 0.2817], ["O", 0.4868, 0.1418, 0.535], ["O", 0.6582, 0.6704, 0.3047], ["O", 0.5945, 0.2535, 0.6712], ["O", 0.0734, 0.2319, 0.5429], ["O", 0.9011, 0.1431, 0.3096], ["O", 0.1573, 0.7257, 0.6453], ["O", 0.269, 0.7871, 0.4903], ["O", 0.534, 0.0329, 0.9683], ["Hf", 0.9864, 0.8334, 0.8895], ["Hf", 0.699, 0.966, 0.0249], ["Hf", 0.4338, 0.054, 0.1925], ["Hf", 0.0305, 0.0711, 0.6199], ["O", 0.8859, 0.323, 0.4833], ["O", 0.9602, 0.7129, 0.7617], ["B", 0.3659, 0.5458, 0.6074], ["Hf", 0.2292, 0.5471, 0.0324], ["O", 0.5408, 0.0371, 0.3567], ["B", 0.2766, 0.3764, 0.2322], ["O", 0.4159, 0.8194, 0.7023], ["B", 0.2517, 0.3938, 0.6087], ["O", 0.1232, 0.5871, 0.9051], ["O", 0.311, 0.552, 0.7189], ["O", 0.2247, 0.375, 0.929], ["B", 0.9047, 0.6446, 0.6843], ["Hf", 0.5592, 0.3527, 0.1818], ["O", 0.4003, 0.9645, 0.4889], ["Hf", 0.5604, 0.5682, 0.9714], ["O", 0.2982, 0.0849, 0.31], ["O", 0.7729, 0.0842, 0.1418], ["O", 0.8478, 0.7746, 0.3652], ["O", 0.0675, 0.8193, 0.474], ["O", 0.8089, 0.397, 0.7189], ["O", 0.7335, 0.1181, 0.8897], ["O", 0.1583, 0.8215, 0.8694], ["Hf", 0.9604, 0.0795, 0.137], ["O", 0.5118, 0.6078, 0.1655], ["O", 0.9538, 0.5958, 0.215], ["O", 0.2904, 0.3207, 0.6936], ["Hf", 0.4521, 0.7863, 0.5148], ["Hf", 0.6887, 0.5072, 0.7095], ["B", 0.1559, 0.7685, 0.5321], ["O", 0.3273, 0.984, 0.8532], ["O", 0.5855, 0.4038, 0.0254], ["O", 0.2103, 0.4579, 0.1785], ["Hf", 0.5064, 0.8924, 0.851], ["O", 0.3942, 0.3705, 0.2196], ["O", 0.8972, 0.9881, 0.5595], ["O", 0.0744, 0.0472, 0.4291], ["O", 0.9962, 0.407, 0.3004], ["Hf", 0.4294, 0.7722, 0.1417]]}, "structure_after_r2scan": {"lattice_angstrom": [[11.443, 0.169, 0.249], [0.169, 11.77, -0.036], [0.249, -0.036, 11.11]], "sites_fractional": [["O", 0.7985, 0.6511, 0.6301], ["O", 0.9833, 0.908, 0.2238], ["O", 0.8386, 0.5303, 0.3592], ["Hf", 0.6484, 0.8585, 0.3096], ["B", 0.4843, 0.0481, 0.4666], ["O", 0.1468, 0.4236, 0.5956], ["O", 0.7139, 0.6135, 0.8593], ["Hf", 0.7461, 0.6585, 0.4572], ["Hf", 0.1675, 0.8706, 0.1246], ["O", 0.3012, 0.1635, 0.1179], ["B", 0.935, 0.5106, 0.2754], ["O", 0.2667, 0.7122, 0.1091], ["O", 0.8616, 0.7169, 0.9726], ["B", 0.5814, 0.2108, 0.5661], ["Hf", 0.2321, 0.9709, 0.4262], ["B", 0.2304, 0.1696, 0.2347], ["Hf", 0.5687, 0.1488, 0.83], ["O", 0.6665, 0.868, 0.8912], ["Hf", 0.2539, 0.876, 0.7235], ["O", 0.6263, 0.792, 0.4934], ["O", 0.3421, 0.4448, 0.5233], ["O", 0.1864, 0.9981, 0.6213], ["Hf", 0.2584, 0.1066, 0.9526], ["Hf", 0.8998, 0.1151, 0.8774], ["O", 0.1511, 0.211, 0.8722], ["O", 0.3407, 0.927, 0.0973], ["O", 0.6663, 0.5093, 0.5293], ["B", 0.584, 0.5886, 0.2539], ["O", 0.5508, 0.0141, 0.7419], ["Hf", 0.9735, 0.3511, 0.645], ["O", 0.7638, 0.9749, 0.368], ["O", 0.7101, 0.6131, 0.0646], ["O", 0.4872, 0.7444, 0.9743], ["O", 0.7516, 0.8411, 0.1544], ["O", 0.8872, 0.9634, 0.9862], ["Hf", 0.0264, 0.2624, 0.3578], ["Hf", 0.9315, 0.9093, 0.4163], ["O", 0.9744, 0.554, 0.6673], ["O", 0.544, 0.4784, 0.7983], ["O", 0.66, 0.2385, 0.4729], ["O", 0.2163, 0.2864, 0.2894], ["O", 0.0426, 0.7806, 0.0507], ["O", 0.1265, 0.0177, 0.0354], ["Hf", 0.9022, 0.751, 0.1573], ["O", 0.414, 0.2303, 0.8873], ["O", 0.6027, 0.4807, 0.2953], ["O", 0.5571, 0.9146, 0.1591], ["O", 0.9974, 0.9907, 0.7858], ["O", 0.9504, 0.189, 0.0197], ["O", 0.5616, 0.1757, 0.1895], ["Hf", 0.3873, 0.391, 0.827], ["Hf", 0.1364, 0.557, 0.7397], ["O", 0.4301, 0.6239, 0.542], ["O", 0.383, 0.5267, 0.9613], ["Hf", 0.7126, 0.134, 0.3036], ["O", 0.4602, 0.803, 0.3277], ["O", 0.937, 0.1986, 0.7221], ["O", 0.0608, 0.3869, 0.8058], ["O", 0.109, 0.1405, 0.2317], ["B", 0.1424, 0.3274, 0.8668], ["Hf", 0.7399, 0.3898, 0.4131], ["O", 0.7232, 0.3049, 0.259], ["B", 0.7673, 0.6505, 0.9646], ["O", 0.2091, 0.8703, 0.2921], ["O", 0.492, 0.1403, 0.5384], ["O", 0.6461, 0.6726, 0.3034], ["O", 0.5888, 0.2494, 0.6806], ["O", 0.065, 0.2251, 0.5306], ["O", 0.8985, 0.158, 0.3089], ["O", 0.161, 0.7067, 0.6503], ["O", 0.2594, 0.8114, 0.5138], ["O", 0.5197, 0.038, 0.9835], ["Hf", 0.9848, 0.836, 0.8822], ["Hf", 0.6989, 0.9647, 0.0271], ["Hf", 0.4435, 0.055, 0.1776], ["Hf", 0.0213, 0.0701, 0.6166], ["O", 0.8907, 0.3428, 0.4811], ["O", 0.9407, 0.743, 0.7431], ["B", 0.3675, 0.5387, 0.5896], ["Hf", 0.2278, 0.5574, 0.0371], ["O", 0.5495, 0.0311, 0.3583], ["B", 0.2781, 0.3757, 0.2326], ["O", 0.4234, 0.815, 0.7052], ["B", 0.2622, 0.3864, 0.5994], ["O", 0.1228, 0.5988, 0.907], ["O", 0.3207, 0.5403, 0.7102], ["O", 0.2263, 0.3918, 0.9217], ["B", 0.9075, 0.6528, 0.682], ["Hf", 0.562, 0.3489, 0.182], ["O", 0.4063, 0.9667, 0.4995], ["Hf", 0.5592, 0.5704, 0.973], ["O", 0.3053, 0.0914, 0.3107], ["O", 0.7736, 0.0753, 0.1481], ["O", 0.8425, 0.7651, 0.3578], ["O", 0.0515, 0.7873, 0.4858], ["O", 0.8103, 0.3954, 0.718], ["O", 0.7262, 0.1144, 0.8992], ["O", 0.1571, 0.83, 0.8579], ["Hf", 0.9617, 0.0751, 0.1461], ["O", 0.5032, 0.611, 0.167], ["O", 0.9649, 0.5977, 0.2026], ["O", 0.3061, 0.3203, 0.6871], ["Hf", 0.4502, 0.7855, 0.5136], ["Hf", 0.6964, 0.5108, 0.7101], ["B", 0.1488, 0.7615, 0.5424], ["O", 0.3267, 0.9822, 0.8449], ["O", 0.5852, 0.4072, 0.0236], ["O", 0.2181, 0.4625, 0.1827], ["Hf", 0.5003, 0.8921, 0.854], ["O", 0.3958, 0.365, 0.2256], ["O", 0.8888, 0.9821, 0.5704], ["O", 0.066, 0.0217, 0.4326], ["O", 0.987, 0.4058, 0.2731], ["Hf", 0.4252, 0.7753, 0.1465]]}, "run_times": ["r²SCAN and HSE06 on the channel in our DFT code, 2 runs (3 to 12 atoms): 24 to 45 s each on 16 vCPUs (AMD EPYC, Intel Xeon).", "melt, quench and vibrations of the glass with PET-MAD, 6 runs (114 atoms): 2,538 to 2,713 s each on 4 vCPUs (AMD EPYC).", "r²SCAN relaxation of the glass in our DFT code, 6 runs (114 atoms): 170 to 969 s each on 16 vCPUs (AMD EPYC, Intel Xeon).", "levels of the glass in our DFT code, once with HSE06 and twice with dielectric-dependent PBE0, 6 runs (114 atoms): 505 to 909 s each on 16 vCPUs (AMD EPYC, Intel Xeon).", "melt and quench of the film with PET-MAD, 16 runs (143 atoms): 2,099 to 2,759 s each on 4 vCPUs (AMD EPYC).", "relaxation of the sheet on the film with PET-MAD and D3, 16 runs (179 atoms): 391 to 828 s each on 4 vCPUs (AMD EPYC, Intel Xeon).", "r²SCAN+rVV10 relaxation of the stack in our DFT code, 16 runs (179 atoms): 109 to 521 s each on 16 vCPUs (AMD EPYC, Intel Xeon)."]}